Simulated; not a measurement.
{"material": "amorphous Fe₈₁B₁₄Co₅", "nominal_atomic_percent": {"B": 14.0, "Co": 5.0, "Fe": 81.0}, "how_its_cells_were_made": "The learned potential PET-OMat-S 1.0 cooled 4 melts of about 100 atoms (starting temperature 2500 to 2900 K) at 68 to 81 K/ps, with its pressure corrected to DFT's, to 45% of their starting temperature, and then to 300 K in a few ps. VASP, in r²SCAN at one k-point, with collinear spin from a ferromagnetic start, then relaxed each glass's atoms and volume at 0 K. So fast a quench leaves more disorder than a real glass has, and the composition may really crystallise or unmix.", "cell": "Number 1 of 4. One cell's values scatter about the glass's.", "atoms_in_the_cell": {"B": 15, "Co": 5, "Fe": 84}, "structure": {"method": "A learned potential's quench, relaxed in r²SCAN by VASP.", "cubic_cell_side_angstrom": 10.458, "positions_angstrom": {"B": [[3.06, 5.6, 5.15], [0.61, 3.69, 0.23], [4.78, 3.38, 7.18], [4.64, 4.8, 10.16], [4.91, 10.35, 7.54], [2.34, 6.72, 0.84], [3.02, 9.99, 0.49], [5.52, 7.06, 6.93], [6.05, 0.08, 2.94], [6.86, 1.39, 3.85], [9.48, 8.3, 2.55], [9.6, 4.39, 4.22], [1.05, 1.24, 3.5], [7.06, 1.53, 5.74], [6.24, 4.62, 4.61]], "Co": [[3.12, 3.61, 5.78], [0.59, 4.51, 8.88], [5.92, 4.3, 8.67], [0.02, 2.51, 4.6], [3.15, 1.72, 0.86]], "Fe": [[6.2, 5.85, 2.69], [2.96, 10.08, 6.41], [6.65, 4.29, 0.51], [8.96, 1.76, 6.92], [7.16, 10.26, 7.1], [5.94, 6.78, 4.9], [1.0, 0.37, 7.93], [3.23, 4.29, 8.35], [8.88, 2.12, 2.68], [1.6, 7.0, 4.65], [7.97, 5.51, 5.17], [0.67, 2.01, 1.4], [8.61, 4.14, 8.51], [7.59, 7.89, 6.35], [1.07, 7.93, 2.37], [1.16, 8.34, 6.66], [9.93, 6.67, 5.68], [4.72, 2.59, 9.75], [0.62, 0.41, 5.58], [2.54, 4.56, 0.31], [4.27, 4.6, 3.77], [5.92, 1.77, 7.57], [1.21, 4.55, 4.64], [0.19, 8.53, 8.84], [2.41, 2.95, 2.92], [2.03, 9.27, 4.32], [5.41, 2.83, 5.15], [2.41, 0.2, 2.38], [6.69, 1.63, 1.28], [6.86, 9.54, 4.65], [8.37, 4.84, 2.51], [10.01, 8.78, 4.49], [9.63, 8.85, 0.53], [10.07, 6.31, 3.29], [6.21, 0.22, 9.43], [8.11, 8.17, 8.86], [0.26, 4.14, 2.32], [7.11, 6.08, 7.82], [0.35, 6.01, 0.64], [3.74, 0.38, 9.22], [4.89, 10.45, 1.2], [9.74, 4.25, 6.39], [0.01, 10.24, 2.46], [7.1, 9.14, 0.43], [5.15, 0.61, 5.55], [9.44, 9.4, 6.8], [9.79, 6.43, 8.01], [8.96, 0.86, 0.62], [7.5, 2.26, 9.33], [4.65, 1.69, 3.07], [3.34, 8.38, 1.93], [8.8, 0.61, 4.74], [3.46, 1.8, 7.3], [2.26, 5.66, 2.66], [4.52, 8.45, 10.37], [8.99, 3.51, 0.53], [1.72, 8.48, 0.13], [1.13, 2.78, 6.96], [5.83, 8.28, 2.42], [2.04, 2.41, 9.35], [1.9, 6.58, 8.97], [2.78, 1.43, 4.76], [0.96, 0.21, 10.34], [2.91, 8.76, 8.44], [9.01, 0.0, 8.92], [8.59, 5.9, 10.08], [3.37, 7.14, 6.56], [6.48, 3.39, 2.88], [10.1, 2.2, 9.2], [5.73, 8.5, 8.34], [4.99, 8.81, 6.02], [4.3, 6.19, 1.3], [8.06, 7.18, 1.5], [1.55, 5.52, 6.8], [4.3, 9.77, 3.76], [4.89, 5.19, 6.3], [7.98, 7.58, 3.84], [6.22, 6.68, 10.35], [7.05, 3.7, 6.7], [4.44, 6.39, 8.71], [8.04, 3.08, 4.68], [3.9, 7.27, 3.93], [8.06, 9.93, 2.55], [4.47, 3.69, 1.57]]}}, "density": {"method": "The volume that VASP's r²SCAN gave after the learned potential's quench.", "known_error": "Against 31 measured amorphous metals it was 3% high on average, and its root-mean-square error in a change was 9%.", "g_per_cm3": 7.47}}